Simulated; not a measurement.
{"formula": "Sr2YCu2MnO7", "space_group": "Ima2", "property": "a calculation that gave no result", "of": {"calculation": "magnetocrystalline anisotropy", "settings": {"functional": "r2SCAN", "self-consistent": false}}, "method": {"name": "magnetocrystalline anisotropy, for the crystal as relaxed in r²SCAN+U (U = 3 eV on Cu and 1.7 eV on Mn)", "program": "dft"}, "notes": ["The remaining notes are on the crystal's structure and ground state.", "In our tests on ten oxides and oxychlorides of divalent Cu, the gap in r²SCAN with a U missed measured ones by 0.4 eV on average, and was from 1.0 too narrow to 0.4 too wide.", "r²SCAN+U can choose the wrong magnetic order, or give one to a crystal that really has none.", "Where Cu is beyond divalent, the gap and the moments can be false: r²SCAN with a U gave both to LaCuO₃, whose films are paramagnetic metals (Wang et al., arXiv:2504.07369, 2025)."], "structure": {"cell": {"a": 23.177, "b": 5.398, "c": 5.399}, "sites": [["Sr", "8c", 0.1489, 0.0068, 0], ["Y", "4a", 0, 0, 0.0026], ["Cu", "8c", 0.0719, 0.5007, 0.0023], ["Mn", "4b", 0.25, 0.5668, 0.0448], ["O", "4b", 0.25, 0.5936, 0.3975], ["O", "8c", 0.0624, 0.2469, 0.7556], ["O", "8c", 0.0623, 0.7474, 0.7497], ["O", "8c", 0.1723, 0.007, 0.4962]], "relaxed_in": "r²SCAN+U (U = 3 eV on Cu and 1.7 eV on Mn)", "starting_structure": "a calculated one from the Materials Project"}, "ground_state": {"method": "r²SCAN+U", "program": "dft", "energy_above_hull_meV_per_atom": 74, "magnetic_order": "ferrimagnetic"}, "notes_on_the_results": {"notes": ["The anisotropy is not settled, since the spins' response to spin–orbit coupling comes out unstable. An unstable response may be the method's fault, or the calculated collinear order may be no minimum."]}, "run_times": {"this_calculation": ["r²SCAN single point with force-theorem magnetic anisotropy, stopped by an error, 3 runs (26 atoms, 25 k-points, spin-polarised): 96 s to 2.9 min each on 16 vCPUs (AMD EPYC), summing to 6.5 min."]}}